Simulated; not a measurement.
{"series": "Metals at charge +2 in amorphous SiOₓ with x = 1.75", "what_changes": "the metal", "about": "These values are gathered from the members' own records, and the series may have further members that aren't given here. A pair of members is compared in the methods that have both. The methods disagree on it if two put it in opposite orders, each by more than any stated margin, and it's otherwise too close to tell if one is within that margin. Signs are counted likewise. A percentage is null where the mean size is within the margin. Agreement between methods doesn't show that they're right.", "quantities": [{"quantity": "the barrier to moving 10 Å from the lowest site, in eV", "methods_and_checks": ["Plane-wave PAW DFT, at Γ, as means over one to four periodic amorphous cells. The cells were quenched by a learned potential, or built by bond switching with an assumed chemistry and annealed by one, and then relaxed by DFT. r²SCAN found the structures. The other methods are single points at its lowest sites and its one or two highest tops, and may themselves prefer others. DD-PBE0 is PBE0 with 1/ε∞ of exact exchange. The guest is one added atom, and a charge is the whole cell's. The barriers missed their check, as singly charged ions' barriers in SiO₂ and As₂Se₃ were about a quarter too low, and most other films and charges are unchecked. Cells scatter by about 20%, and barriers over 2.8 eV are usually too high, as lower chains are missed."], "members": [{"member": "Sr", "note": "r²SCAN's cells give 1.46 and 1.29.", "r²SCAN": 1.37, "r²SCAN+rVV10": 1.39, "PBEsol": 1.28, "HSE06": 1.32, "DD-PBE0": 1.33}, {"member": "Ba", "note": "r²SCAN's cells give 2.22 and 1.11.", "r²SCAN": 1.67, "r²SCAN+rVV10": 1.69, "PBEsol": 1.52, "HSE06": 1.59, "DD-PBE0": 1.55}], "agreement": {"margin": 0.15, "all methods": {"on_each_member's_sign": {"agree": 2, "disagree": 0}, "on_each_pair's_order": {"agree": 1, "disagree": 0}}, "r²SCAN+rVV10 against r²SCAN": {"on_each_member's_sign": {"agree": 2, "disagree": 0}, "on_each_pair's_order": {"agree": 1, "disagree": 0}, "mean_difference": 0.02, "mean_absolute_difference_as_percent_of_the_mean_size": 1.3, "mean_absolute_difference_in_changes_between_members_as_percent_of_their_mean_size": 0.0}, "PBEsol against r²SCAN": {"on_each_member's_sign": {"agree": 2, "disagree": 0}, "on_each_pair's_order": {"agree": 1, "disagree": 0}, "mean_difference": -0.12, "mean_absolute_difference_as_percent_of_the_mean_size": 7.9, "mean_absolute_difference_in_changes_between_members_as_percent_of_their_mean_size": 20.0}, "HSE06 against r²SCAN": {"on_each_member's_sign": {"agree": 2, "disagree": 0}, "on_each_pair's_order": {"agree": 1, "disagree": 0}, "mean_difference": -0.065, "mean_absolute_difference_as_percent_of_the_mean_size": 4.3, "mean_absolute_difference_in_changes_between_members_as_percent_of_their_mean_size": 10.0}, "DD-PBE0 against r²SCAN": {"on_each_member's_sign": {"agree": 2, "disagree": 0}, "on_each_pair's_order": {"agree": 1, "disagree": 0}, "mean_difference": -0.08, "mean_absolute_difference_as_percent_of_the_mean_size": 5.3, "mean_absolute_difference_in_changes_between_members_as_percent_of_their_mean_size": 26.7}}}]}